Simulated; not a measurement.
{"material": "amorphous Be₀.₇Hf₀.₃O₁.₃ on InGaAs₂", "family": "amorphous insulators on silicon, germanium and other cubic channels", "design": {"channel": "InGaAs2", "host": "Be", "guest": "Hf", "share": 0.3, "nitrogen": 0}, "what": "one periodic stack of amorphous Be₀.₇Hf₀.₃O₁.₃ and InGaAs₂(001), with two interfaces", "formula": "Be53Ga24Hf23In24As40O111", "method": "A stack is periodic, with two abrupt interfaces on InGaAs₂(001), and has no native oxide, interlayer, hydrogen or fixed charge. Both of the channel's faces end in Ga and In. The insulator has just enough extra anions to take the electrons of the faces' cut bonds. The channel is an unstrained, ordered cell of eight atoms, and not a random alloy. The insulator was melted and quenched between the faces by the learned potential PET-MAD, with every mass set to 25 u, under restraints that keep the channel whole, its back bonds free of anions, the anions apart and the film unpolarised. Then r²SCAN relaxed it for up to about eight steps at one k-point, with the channel's inner planes held, and lined up the two sides by the potentials at their atoms. The insulator's edges are medians over 6 cells of the glass alone, which PET-MAD quenched and r²SCAN relaxed. They are from PBE0 with 1/ε∞ of exact exchange, in one snapshot of PET-MAD's zero-point and 300 K vibrations. The channel's edges are HSE06's at r²SCAN's lattice, with the valence edge raised as spin–orbit coupling raises r²SCAN's. The code is our DFT code, but for the channel's lattice and spin–orbit shift and the glass's ε∞, which are VASP's.", "check_against_measurements": {"summary": "This method failed its check, against internal photoemission from one group on 12 channels and photoemission from seven groups on silicon. Between channels, a change in the insulator's conduction edge over the channel's valence edge was 0.68 eV off (root mean square), where 0.5 was allowed and predicting no change gives 0.70. A change of insulator was 0.69 eV off for electrons, against 0.64, and 0.87 for holes, against 0.92. Without silica, both were about twice as far off as predicting no change. Against internal photoemission, the conduction edges of insulators other than silica lay 0.5 eV too low on silicon, on average, and 0.5 eV too high on germanium. Barriers for holes were 0.7 eV too high on average, and Al₂O₃'s and HfO₂'s on silicon 0.9 to 2.3 eV too high. Nine of the alloy channels weren't compared, SiGe among them. The channel's gap, which the barrier for electrons subtracts, is unchecked, as are the density, the permittivity and the bonds.", "properties": {}}, "caveats": ["The potential feels no long-range field, and it sets where the ions near the interface end up, and so the interface's dipole. Melting eight pairs again in r²SCAN moved their mean barriers by up to 0.7 eV, and the standard errors leave that out.", "A stack has a gap if r²SCAN gives it over 0.3 eV at its one k-point. The others are averaged in, and the mean is unsound if they are the majority.", "By our own rule, a cell is partly crystallised if its cations' strongest Bragg peak is over half a perfect crystal's. Glassy ones have 0.15 to 0.4 of it, and some lie between.", "The hybrid's gaps of these glasses can miss those of real films by about 2 eV either way. Silica's is 9.9 eV against a measured 8.9 (Afanas'ev and Stesmans, 2000)."], "this_stack": {"electron_barrier_ev": 3.433, "hole_barrier_ev": 3.158, "r2scan_gap_at_one_k_point_ev": 1.606}, "mean_of_all_stacks": {"electron_barrier_ev": 3.339, "hole_barrier_ev": 3.252, "percent_with_a_gap": 100.0}, "partly_crystallised": false, "strongest_bragg_peak_of_the_cations": 0.12, "mean_atom_of_the_channel_faces": {"bonds_to_insulator_anions": 2.125, "bonds_to_insulator_cations": 0.125, "bonds_along_the_face": 0.0, "share_with_under_four_bonds": 0.0}, "largest_force_left_ev_angstrom": 0.425, "quench_ps": 15.0, "structure_from_learned_potential": {"lattice_angstrom": [[11.782, 0.0, 0.0], [0.0, 11.782, 0.0], [0.0, 0.0, 30.862]], "sites_fractional": [["Ga", 0.9828, 0.9813, 0.4744], ["In", 0.2561, 0.2526, 0.4701], ["Ga", 0.0271, 0.5268, 0.4726], ["In", 0.2314, 0.7605, 0.4969], ["Ga", 0.5146, 0.0059, 0.4645], ["In", 0.7497, 0.2193, 0.4728], ["Ga", 0.4829, 0.4731, 0.4766], ["In", 0.7578, 0.7726, 0.4873], ["As", 0.1154, 0.3778, 0.4272], ["As", 0.3813, 0.1209, 0.4234], ["As", 0.1201, 0.8682, 0.4334], ["As", 0.3844, 0.6365, 0.4388], ["As", 0.6232, 0.3718, 0.4306], ["As", 0.8976, 0.123, 0.4249], ["As", 0.6232, 0.8614, 0.4274], ["As", 0.8828, 0.6378, 0.4345], ["Ga", 0.0031, 0.2549, 0.3795], ["In", 0.2439, 0.9939, 0.3806], ["Ga", 0.0006, 0.7505, 0.3826], ["In", 0.2595, 0.5104, 0.3845], ["Ga", 0.5037, 0.2516, 0.3812], ["In", 0.7507, 0.9993, 0.3812], ["Ga", 0.4972, 0.7427, 0.3834], ["In", 0.7535, 0.5042, 0.3839], ["As", 0.1151, 0.125, 0.334], ["As", 0.385, 0.375, 0.334], ["As", 0.1151, 0.625, 0.334], ["As", 0.385, 0.875, 0.334], ["As", 0.6151, 0.125, 0.334], ["As", 0.885, 0.375, 0.334], ["As", 0.6151, 0.625, 0.334], ["As", 0.885, 0.875, 0.334], ["Ga", 0.0, 0.0, 0.2863], ["In", 0.25, 0.25, 0.2863], ["Ga", 0.0, 0.5, 0.2863], ["In", 0.25, 0.75, 0.2863], ["Ga", 0.5, 0.0, 0.2863], ["In", 0.75, 0.25, 0.2863], ["Ga", 0.5, 0.5, 0.2863], ["In", 0.75, 0.75, 0.2863], ["As", 0.1151, 0.375, 0.2386], ["As", 0.385, 0.125, 0.2386], ["As", 0.1151, 0.875, 0.2386], ["As", 0.385, 0.625, 0.2386], ["As", 0.6151, 0.375, 0.2386], ["As", 0.885, 0.125, 0.2386], ["As", 0.6151, 0.875, 0.2386], ["As", 0.885, 0.625, 0.2386], ["Ga", 0.0, 0.25, 0.1909], ["In", 0.25, 0.0, 0.1909], ["Ga", 0.0, 0.75, 0.1909], ["In", 0.25, 0.5, 0.1909], ["Ga", 0.5, 0.25, 0.1909], ["In", 0.75, 0.0, 0.1909], ["Ga", 0.5, 0.75, 0.1909], ["In", 0.75, 0.5, 0.1909], ["As", 0.1151, 0.125, 0.1432], ["As", 0.385, 0.375, 0.1432], ["As", 0.1151, 0.625, 0.1432], ["As", 0.385, 0.875, 0.1432], ["As", 0.6151, 0.125, 0.1432], ["As", 0.885, 0.375, 0.1432], ["As", 0.6151, 0.625, 0.1432], ["As", 0.885, 0.875, 0.1432], ["Ga", 0.0036, 0.9989, 0.0961], ["In", 0.2498, 0.2513, 0.0948], ["Ga", 0.0096, 0.4952, 0.0946], ["In", 0.2585, 0.7428, 0.096], ["Ga", 0.5056, 0.9915, 0.0967], ["In", 0.7535, 0.2473, 0.0958], ["Ga", 0.5033, 0.5014, 0.0948], ["In", 0.7554, 0.7427, 0.094], ["As", 0.1273, 0.3766, 0.0425], ["As", 0.3898, 0.1182, 0.051], ["As", 0.133, 0.8783, 0.051], ["As", 0.3939, 0.627, 0.0455], ["As", 0.6276, 0.3846, 0.0467], ["As", 0.9025, 0.1336, 0.051], ["As", 0.6195, 0.8691, 0.0467], ["As", 0.9076, 0.6296, 0.0453], ["Ga", 0.0271, 0.2396, 0.9922], ["In", 0.2734, 0.9872, 0.9995], ["Ga", 0.0432, 0.7519, 0.9992], ["In", 0.2568, 0.5167, 0.9944], ["Ga", 0.5306, 0.2209, 0.0115], ["In", 0.753, 0.0183, 0.0115], ["Ga", 0.497, 0.7589, 0.9949], ["In", 0.8169, 0.4611, 0.0055], ["O", 0.4478, 0.5078, 0.9576], ["Be", 0.0142, 0.987, 0.9541], ["O", 0.5458, 0.4697, 0.8848], ["O", 0.3996, 0.1226, 0.8726], ["Hf", 0.8663, 0.9926, 0.5629], ["O", 0.1251, 0.2058, 0.8551], ["O", 0.3169, 0.9988, 0.5755], ["Be", 0.6691, 0.9728, 0.9187], ["Hf", 0.3979, 0.7275, 0.6158], ["Hf", 0.2894, 0.1908, 0.8276], ["Be", 0.528, 0.2099, 0.6255], ["O", 0.526, 0.6444, 0.5886], ["Be", 0.5225, 0.8537, 0.8632], ["Be", 0.4909, 0.5889, 0.6995], ["O", 0.5044, 0.7607, 0.7497], ["Be", 0.1385, 0.1157, 0.9377], ["Be", 0.4279, 0.9027, 0.556], ["O", 0.9013, 0.3259, 0.9701], ["Hf", 0.4296, 0.6665, 0.797], ["Be", 0.8062, 0.7449, 0.5931], ["O", 0.5917, 0.2361, 0.6702], ["O", 0.1189, 0.6365, 0.6757], ["Be", 0.5388, 0.5142, 0.5826], ["Be", 0.9395, 0.8232, 0.812], ["O", 0.0133, 0.1165, 0.7958], ["Be", 0.9842, 0.0081, 0.7597], ["O", 0.7205, 0.7345, 0.5497], ["O", 0.0609, 0.6709, 0.5929], ["O", 0.3911, 0.8636, 0.9734], ["O", 0.9763, 0.8216, 0.8639], ["O", 0.6937, 0.764, 0.6269], ["Be", 0.2361, 0.8782, 0.5756], ["O", 0.8136, 0.3457, 0.5674], ["O", 0.5063, 0.7167, 0.8531], ["O", 0.7827, 0.5621, 0.7636], ["O", 0.7742, 0.957, 0.9486], ["Be", 0.1099, 0.1458, 0.7584], ["O", 0.9867, 0.26, 0.5409], ["O", 0.1365, 0.6657, 0.7963], ["O", 0.3865, 0.362, 0.7902], ["Be", 0.6003, 0.4253, 0.8433], ["O", 0.0819, 0.266, 0.6548], ["O", 0.5763, 0.3256, 0.7504], ["O", 0.8065, 0.8679, 0.8287], ["Be", 0.4977, 0.4412, 0.7646], ["Be", 0.619, 0.7307, 0.7294], ["O", 0.2022, 0.1631, 0.5248], ["Be", 0.2972, 0.8898, 0.8486], ["Hf", 0.6114, 0.9284, 0.6407], ["O", 0.1773, 0.8594, 0.8685], ["Be", 0.3767, 0.0809, 0.6178], ["Be", 0.1205, 0.381, 0.641], ["O", 0.5146, 0.8494, 0.5916], ["Hf", 0.7264, 0.2933, 0.707], ["Be", 0.6272, 0.188, 0.9388], ["O", 0.2242, 0.8146, 0.628], ["O", 0.342, 0.5627, 0.8413], ["Hf", 0.5969, 0.0987, 0.5505], ["Be", 0.4008, 0.952, 0.6877], ["Be", 0.1212, 0.4532, 0.7794], ["O", 0.1696, 0.4547, 0.8263], ["Be", 0.8649, 0.2201, 0.5641], ["Be", 0.0234, 0.7256, 0.6972], ["Be", 0.8745, 0.4661, 0.7622], ["O", 0.137, 0.654, 0.9716], ["Be", 0.1903, 0.6291, 0.9237], ["Hf", 0.4372, 0.6029, 0.9016], ["O", 0.3287, 0.8033, 0.8111], ["O", 0.0628, 0.9994, 0.6358], ["Be", 0.7035, 0.5193, 0.7987], ["Be", 0.0703, 0.1635, 0.5333], ["O", 0.1288, 0.8446, 0.5474], ["O", 0.3139, 0.7049, 0.9209], ["O", 0.8394, 0.1691, 0.6912], ["Be", 0.4987, 0.2818, 0.7932], ["O", 0.9881, 0.4817, 0.5285], ["O", 0.1528, 0.6004, 0.5012], ["Be", 0.3573, 0.8261, 0.9269], ["O", 0.614, 0.6305, 0.6964], ["O", 0.5192, 0.008, 0.6967], ["O", 0.5842, 0.283, 0.8333], ["O", 0.1001, 0.8243, 0.7127], ["Hf", 0.7226, 0.5735, 0.6487], ["Be", 0.333, 0.2982, 0.6613], ["O", 0.7485, 0.488, 0.9432], ["O", 0.6536, 0.1467, 0.9882], ["O", 0.6079, 0.1212, 0.4837], ["O", 0.7398, 0.4333, 0.8383], ["O", 0.7955, 0.7591, 0.9137], ["O", 0.3062, 0.3308, 0.865], ["Be", 0.8487, 0.8509, 0.9438], ["O", 0.4399, 0.4455, 0.607], ["O", 0.8566, 0.9779, 0.7464], ["O", 0.562, 0.9436, 0.8221], ["O", 0.3654, 0.267, 0.7084], ["O", 0.7233, 0.0999, 0.8233], ["O", 0.3385, 0.7974, 0.5522], ["O", 0.7504, 0.947, 0.68], ["O", 0.0086, 0.0481, 0.5276], ["O", 0.254, 0.4038, 0.5687], ["Be", 0.6915, 0.3619, 0.5827], ["Be", 0.006, 0.2077, 0.8337], ["O", 0.8976, 0.1313, 0.6022], ["Be", 0.7778, 0.0564, 0.7112], ["Hf", 0.0852, 0.993, 0.8493], ["Hf", 0.7135, 0.9498, 0.788], ["O", 0.8528, 0.9184, 0.5], ["Be", 0.8153, 0.8525, 0.7101], ["O", 0.2313, 0.4941, 0.9277], ["Be", 0.3957, 0.7919, 0.7197], ["Hf", 0.1779, 0.941, 0.674], ["O", 0.127, 0.2528, 0.9422], ["O", 0.5181, 0.0703, 0.6137], ["O", 0.211, 0.2206, 0.7691], ["Be", 0.6142, 0.7451, 0.5819], ["Be", 0.0305, 0.791, 0.5728], ["Hf", 0.4176, 0.3339, 0.5572], ["O", 0.5625, 0.6968, 0.9436], ["O", 0.0403, 0.9054, 0.7911], ["Be", 0.3547, 0.0311, 0.9032], ["O", 0.4546, 0.1538, 0.7879], ["O", 0.2525, 0.4146, 0.6546], ["Hf", 0.1947, 0.8145, 0.7691], ["O", 0.9973, 0.431, 0.894], ["O", 0.6113, 0.0845, 0.9073], ["O", 0.8926, 0.7355, 0.705], ["O", 0.9696, 0.8618, 0.9636], ["O", 0.8945, 0.2578, 0.8528], ["O", 0.3193, 0.0291, 0.6597], ["O", 0.5088, 0.2664, 0.9542], ["O", 0.3956, 0.6097, 0.6664], ["O", 0.4446, 0.8261, 0.6698], ["O", 0.5321, 0.4584, 0.5335], ["O", 0.2602, 0.0506, 0.9363], ["O", 0.0739, 0.0787, 0.9838], ["Hf", 0.14, 0.5245, 0.5607], ["Be", 0.2901, 0.3189, 0.7476], ["Be", 0.8465, 0.8061, 0.8713], ["Be", 0.9778, 0.5811, 0.6149], ["O", 0.8577, 0.6239, 0.6156], ["O", 0.5695, 0.5123, 0.8011], ["O", 0.2087, 0.4325, 0.7423], ["O", 0.7015, 0.9854, 0.5859], ["Be", 0.185, 0.5904, 0.838], ["O", 0.2432, 0.0177, 0.8261], ["Be", 0.0134, 0.6227, 0.788], ["Hf", 0.5844, 0.4149, 0.9431], ["Hf", 0.8471, 0.374, 0.909], ["O", 0.0395, 0.0375, 0.9086], ["O", 0.7735, 0.4356, 0.6808], ["Be", 0.6603, 0.7623, 0.9186], ["Hf", 0.9857, 0.1378, 0.6581], ["O", 0.4236, 0.1671, 0.5391], ["O", 0.657, 0.4753, 0.6047], ["O", 0.3702, 0.3694, 0.4929], ["O", 0.6155, 0.8702, 0.8982], ["Hf", 0.5063, 0.1615, 0.7215], ["Hf", 0.555, 0.1035, 0.8472], ["Be", 0.0914, 0.7629, 0.8732], ["Hf", 0.7603, 0.2674, 0.815], ["O", 0.9215, 0.7102, 0.7891], ["Hf", 0.2592, 0.5549, 0.7022], ["O", 0.3905, 0.9055, 0.8869], ["O", 0.2606, 0.6041, 0.6031], ["O", 0.3849, 0.2283, 0.6222], ["Hf", 0.1518, 0.3682, 0.8948], ["Be", 0.9312, 0.3757, 0.5476], ["O", 0.3102, 0.9045, 0.7261], ["O", 0.0475, 0.467, 0.6138], ["O", 0.4328, 0.5319, 0.7387], ["O", 0.8261, 0.3365, 0.7617], ["Be", 0.309, 0.1035, 0.5443], ["Be", 0.1635, 0.6871, 0.6277], ["Be", 0.3138, 0.4744, 0.6125], ["O", 0.6982, 0.2863, 0.9152], ["O", 0.6769, 0.119, 0.7407], ["Be", 0.311, 0.4292, 0.8297], ["O", 0.7245, 0.796, 0.7465], ["O", 0.0718, 0.0651, 0.7204], ["O", 0.2988, 0.696, 0.7388], ["O", 0.7745, 0.1439, 0.5354], ["O", 0.999, 0.4986, 0.7711], ["Be", 0.8317, 0.6904, 0.7524], ["O", 0.1289, 0.6427, 0.8793], ["O", 0.5928, 0.2631, 0.5814], ["O", 0.503, 0.9615, 0.5217], ["O", 0.9095, 0.8354, 0.5839]]}, "structure_after_r2scan": {"lattice_angstrom": [[11.782, 0.0, 0.0], [0.0, 11.782, 0.0], [0.0, 0.0, 30.862]], "sites_fractional": [["Ga", 0.9677, 0.9811, 0.4756], ["In", 0.2438, 0.2538, 0.4699], ["Ga", 0.0105, 0.525, 0.4703], ["In", 0.2126, 0.7593, 0.4935], ["Ga", 0.4998, 0.0111, 0.4617], ["In", 0.7387, 0.2192, 0.4729], ["Ga", 0.4723, 0.4746, 0.4774], ["In", 0.7408, 0.7723, 0.4871], ["As", 0.1051, 0.3788, 0.4264], ["As", 0.3705, 0.1278, 0.4214], ["As", 0.1068, 0.8715, 0.4325], ["As", 0.377, 0.6379, 0.4388], ["As", 0.6158, 0.3738, 0.4317], ["As", 0.8897, 0.125, 0.4254], ["As", 0.6116, 0.8645, 0.4268], ["As", 0.8728, 0.642, 0.4333], ["Ga", 0.9992, 0.251, 0.3791], ["In", 0.2398, 0.9907, 0.3805], ["Ga", 0.9964, 0.7487, 0.3819], ["In", 0.2559, 0.5073, 0.385], ["Ga", 0.5019, 0.2524, 0.381], ["In", 0.7478, 0.9966, 0.3817], ["Ga", 0.4924, 0.7405, 0.3828], ["In", 0.7496, 0.5016, 0.384], ["As", 0.1151, 0.125, 0.334], ["As", 0.385, 0.375, 0.334], ["As", 0.1151, 0.625, 0.334], ["As", 0.385, 0.875, 0.334], ["As", 0.6151, 0.125, 0.334], ["As", 0.885, 0.375, 0.334], ["As", 0.6151, 0.625, 0.334], ["As", 0.885, 0.875, 0.334], ["Ga", 0.0, 0.0, 0.2863], ["In", 0.25, 0.25, 0.2863], ["Ga", 0.0, 0.5, 0.2863], ["In", 0.25, 0.75, 0.2863], ["Ga", 0.5, 0.0, 0.2863], ["In", 0.75, 0.25, 0.2863], ["Ga", 0.5, 0.5, 0.2863], ["In", 0.75, 0.75, 0.2863], ["As", 0.1151, 0.375, 0.2386], ["As", 0.385, 0.125, 0.2386], ["As", 0.1151, 0.875, 0.2386], ["As", 0.385, 0.625, 0.2386], ["As", 0.6151, 0.375, 0.2386], ["As", 0.885, 0.125, 0.2386], ["As", 0.6151, 0.875, 0.2386], ["As", 0.885, 0.625, 0.2386], ["Ga", 0.0, 0.25, 0.1909], ["In", 0.25, 0.0, 0.1909], ["Ga", 0.0, 0.75, 0.1909], ["In", 0.25, 0.5, 0.1909], ["Ga", 0.5, 0.25, 0.1909], ["In", 0.75, 0.0, 0.1909], ["Ga", 0.5, 0.75, 0.1909], ["In", 0.75, 0.5, 0.1909], ["As", 0.1151, 0.125, 0.1432], ["As", 0.385, 0.375, 0.1432], ["As", 0.1151, 0.625, 0.1432], ["As", 0.385, 0.875, 0.1432], ["As", 0.6151, 0.125, 0.1432], ["As", 0.885, 0.375, 0.1432], ["As", 0.6151, 0.625, 0.1432], ["As", 0.885, 0.875, 0.1432], ["Ga", 0.0022, 0.998, 0.0963], ["In", 0.2512, 0.2514, 0.0943], ["Ga", 0.0075, 0.4967, 0.0946], ["In", 0.2551, 0.7462, 0.0954], ["Ga", 0.5027, 0.9949, 0.0952], ["In", 0.7518, 0.2473, 0.097], ["Ga", 0.4986, 0.5047, 0.0951], ["In", 0.7504, 0.7481, 0.0934], ["As", 0.1231, 0.376, 0.043], ["As", 0.39, 0.1224, 0.0473], ["As", 0.1261, 0.8789, 0.0494], ["As", 0.3901, 0.6298, 0.0446], ["As", 0.6194, 0.3804, 0.0493], ["As", 0.8958, 0.1293, 0.0519], ["As", 0.6141, 0.8725, 0.0442], ["As", 0.9001, 0.6298, 0.0458], ["Ga", 0.0207, 0.2342, 0.9959], ["In", 0.2646, 0.9917, 0.9984], ["Ga", 0.0276, 0.753, 0.9987], ["In", 0.2459, 0.5217, 0.9955], ["Ga", 0.5315, 0.2278, 0.0067], ["In", 0.7455, 0.0238, 0.0075], ["Ga", 0.4862, 0.7641, 0.9926], ["In", 0.7982, 0.4616, 0.0094], ["O", 0.4439, 0.5061, 0.9568], ["Be", 0.997, 0.9856, 0.9528], ["O", 0.5214, 0.4854, 0.8787], ["O", 0.3781, 0.1321, 0.8729], ["Hf", 0.8458, 0.9916, 0.563], ["O", 0.1077, 0.2305, 0.8563], ["O", 0.294, 0.9999, 0.5737], ["Be", 0.6525, 0.9776, 0.9156], ["Hf", 0.376, 0.7329, 0.6097], ["Hf", 0.2654, 0.1988, 0.828], ["Be", 0.5056, 0.208, 0.6249], ["O", 0.5042, 0.6439, 0.5883], ["Be", 0.497, 0.8623, 0.8623], ["Be", 0.4574, 0.5815, 0.6899], ["O", 0.4678, 0.7385, 0.742], ["Be", 0.1206, 0.1164, 0.9368], ["Be", 0.409, 0.9042, 0.5519], ["O", 0.8903, 0.3186, 0.9763], ["Hf", 0.4006, 0.6784, 0.7984], ["Be", 0.7854, 0.741, 0.592], ["O", 0.5654, 0.2337, 0.67], ["O", 0.0904, 0.634, 0.6716], ["Be", 0.5194, 0.514, 0.5839], ["Be", 0.9088, 0.8255, 0.8069], ["O", 0.9956, 0.1159, 0.8011], ["Be", 0.9597, 0.0018, 0.7566], ["O", 0.7012, 0.7292, 0.5486], ["O", 0.0407, 0.6683, 0.589], ["O", 0.3836, 0.8725, 0.9716], ["O", 0.9508, 0.8176, 0.8592], ["O", 0.6738, 0.7658, 0.6254], ["Be", 0.2114, 0.8803, 0.5716], ["O", 0.7924, 0.3467, 0.5675], ["O", 0.4757, 0.7259, 0.8528], ["O", 0.7506, 0.5617, 0.7552], ["O", 0.7603, 0.9604, 0.9444], ["Be", 0.0821, 0.1419, 0.7609], ["O", 0.9658, 0.2606, 0.5417], ["O", 0.0913, 0.6764, 0.8055], ["O", 0.354, 0.3663, 0.7861], ["Be", 0.5635, 0.4391, 0.8353], ["O", 0.0569, 0.2642, 0.6526], ["O", 0.5438, 0.3227, 0.7481], ["O", 0.7813, 0.8753, 0.8252], ["Be", 0.4572, 0.4362, 0.7548], ["Be", 0.5873, 0.7185, 0.724], ["O", 0.1808, 0.1638, 0.5231], ["Be", 0.2699, 0.8977, 0.8457], ["Hf", 0.586, 0.9281, 0.6379], ["O", 0.1536, 0.8519, 0.8635], ["Be", 0.3519, 0.0791, 0.6169], ["Be", 0.0951, 0.378, 0.6375], ["O", 0.4981, 0.8487, 0.585], ["Hf", 0.7008, 0.2852, 0.7093], ["Be", 0.6229, 0.1959, 0.9327], ["O", 0.1985, 0.8139, 0.6234], ["O", 0.3124, 0.5696, 0.8396], ["Hf", 0.577, 0.1006, 0.5488], ["Be", 0.3756, 0.9461, 0.6854], ["Be", 0.0879, 0.4501, 0.7794], ["O", 0.1446, 0.4573, 0.8249], ["Be", 0.8442, 0.2206, 0.5645], ["Be", 0.9927, 0.7204, 0.6922], ["Be", 0.8411, 0.4635, 0.7619], ["O", 0.1234, 0.6521, 0.9733], ["Be", 0.1748, 0.6393, 0.9252], ["Hf", 0.4035, 0.5998, 0.9031], ["O", 0.3029, 0.821, 0.8051], ["O", 0.0347, 0.9968, 0.6353], ["Be", 0.6608, 0.526, 0.7877], ["Be", 0.0495, 0.1652, 0.5331], ["O", 0.1053, 0.8438, 0.5436], ["O", 0.2939, 0.7173, 0.9224], ["O", 0.8144, 0.1665, 0.6907], ["Be", 0.4709, 0.2867, 0.7908], ["O", 0.9685, 0.4802, 0.5257], ["O", 0.1373, 0.5981, 0.4987], ["Be", 0.3431, 0.8359, 0.9258], ["O", 0.5828, 0.62, 0.6898], ["O", 0.4876, 0.0071, 0.6976], ["O", 0.5505, 0.294, 0.8319], ["O", 0.0672, 0.819, 0.7102], ["Hf", 0.7102, 0.5632, 0.6505], ["Be", 0.3051, 0.2949, 0.6593], ["O", 0.7407, 0.4793, 0.9447], ["O", 0.6588, 0.1604, 0.9824], ["O", 0.5934, 0.1242, 0.4826], ["O", 0.6973, 0.4541, 0.828], ["O", 0.7717, 0.7625, 0.9101], ["O", 0.2927, 0.3426, 0.8639], ["Be", 0.8305, 0.8506, 0.9405], ["O", 0.4168, 0.4497, 0.6081], ["O", 0.8311, 0.9889, 0.7474], ["O", 0.5382, 0.9509, 0.8211], ["O", 0.329, 0.2579, 0.7064], ["O", 0.6965, 0.1152, 0.8199], ["O", 0.3163, 0.8009, 0.5487], ["O", 0.7276, 0.9455, 0.6773], ["O", 0.9891, 0.0489, 0.5287], ["O", 0.2358, 0.4044, 0.5661], ["Be", 0.6706, 0.3616, 0.583], ["Be", 0.99, 0.2131, 0.8364], ["O", 0.8732, 0.1309, 0.6025], ["Be", 0.7549, 0.0528, 0.7095], ["Hf", 0.0546, 0.9825, 0.8481], ["Hf", 0.6887, 0.9653, 0.7844], ["O", 0.8359, 0.9182, 0.4995], ["Be", 0.7712, 0.8312, 0.6988], ["O", 0.236, 0.5062, 0.9265], ["Be", 0.3792, 0.7695, 0.7036], ["Hf", 0.1528, 0.9313, 0.6702], ["O", 0.1122, 0.2549, 0.943], ["O", 0.4942, 0.0692, 0.6123], ["O", 0.1842, 0.2164, 0.7696], ["Be", 0.5956, 0.7435, 0.5807], ["Be", 0.0091, 0.7893, 0.57], ["Hf", 0.4, 0.3357, 0.5569], ["O", 0.5428, 0.6978, 0.9413], ["O", 0.015, 0.903, 0.7873], ["Be", 0.3293, 0.0357, 0.8999], ["O", 0.4266, 0.1582, 0.7873], ["O", 0.2262, 0.4113, 0.6514], ["Hf", 0.1664, 0.799, 0.7653], ["O", 0.9885, 0.4397, 0.9004], ["O", 0.5988, 0.0912, 0.9036], ["O", 0.8592, 0.7256, 0.6978], ["O", 0.9508, 0.8608, 0.9625], ["O", 0.8827, 0.2695, 0.8562], ["O", 0.2921, 0.0252, 0.6584], ["O", 0.5112, 0.2741, 0.9491], ["O", 0.3551, 0.6542, 0.6714], ["O", 0.4376, 0.8368, 0.6609], ["O", 0.5176, 0.4581, 0.5349], ["O", 0.2407, 0.0519, 0.9352], ["O", 0.059, 0.0759, 0.9824], ["Hf", 0.1199, 0.5236, 0.5576], ["Be", 0.2549, 0.3133, 0.7452], ["Be", 0.8204, 0.8092, 0.867], ["Be", 0.958, 0.5797, 0.6119], ["O", 0.8372, 0.6199, 0.6135], ["O", 0.524, 0.5229, 0.7905], ["O", 0.1678, 0.424, 0.7401], ["O", 0.6787, 0.9853, 0.5826], ["Be", 0.1575, 0.5886, 0.8396], ["O", 0.2145, 0.0281, 0.8318], ["Be", 0.9754, 0.6238, 0.7899], ["Hf", 0.5759, 0.4238, 0.934], ["Hf", 0.8505, 0.364, 0.9164], ["O", 0.0184, 0.0398, 0.9072], ["O", 0.7567, 0.4223, 0.6806], ["Be", 0.6366, 0.7658, 0.9157], ["Hf", 0.9616, 0.1365, 0.6583], ["O", 0.4011, 0.1708, 0.5373], ["O", 0.636, 0.4736, 0.6064], ["O", 0.3577, 0.3724, 0.4922], ["O", 0.5909, 0.8761, 0.8976], ["Hf", 0.474, 0.1611, 0.7199], ["Hf", 0.5292, 0.1113, 0.8449], ["Be", 0.0692, 0.7508, 0.8626], ["Hf", 0.7349, 0.2843, 0.8249], ["O", 0.8863, 0.713, 0.7834], ["Hf", 0.2294, 0.5438, 0.7012], ["O", 0.3665, 0.9119, 0.8841], ["O", 0.2408, 0.6025, 0.6016], ["O", 0.3616, 0.2268, 0.6209], ["Hf", 0.1414, 0.3736, 0.8965], ["Be", 0.9113, 0.3774, 0.5483], ["O", 0.2847, 0.8694, 0.7161], ["O", 0.0231, 0.4628, 0.6097], ["O", 0.3974, 0.4913, 0.7162], ["O", 0.7931, 0.3337, 0.7655], ["Be", 0.2873, 0.1055, 0.5429], ["Be", 0.1418, 0.6834, 0.6248], ["Be", 0.2889, 0.4721, 0.6097], ["O", 0.692, 0.2939, 0.9012], ["O", 0.6477, 0.1092, 0.7379], ["Be", 0.2858, 0.4353, 0.8264], ["O", 0.6912, 0.79, 0.7393], ["O", 0.0436, 0.0655, 0.7218], ["O", 0.2537, 0.6584, 0.7493], ["O", 0.756, 0.1454, 0.535], ["O", 0.9654, 0.499, 0.7735], ["Be", 0.7989, 0.6896, 0.7468], ["O", 0.1079, 0.6392, 0.8825], ["O", 0.5714, 0.2628, 0.5814], ["O", 0.4795, 0.9673, 0.5182], ["O", 0.8887, 0.8324, 0.5828]]}, "definitions": "The barrier for holes is the channel's valence edge less the insulator's, and that for electrons is the insulator's conduction edge less the channel's. By our own rule, the glass's valence edge passes over one filled level for every 20 anions, which in oxides usually puts it 0.2 to 0.7 eV under the highest, and with nitrogen can put it further. Its conduction edge passes over up to as many empty levels that are spread over fewer than ten atoms.", "run_times": ["r²SCAN and HSE06 on the channel's crystal in our DFT code (8 atoms): 279 s on 16 vCPUs (AMD EPYC).", "melt, quench and vibrations of the glass with PET-MAD, 6 runs (124 atoms): 1,548 to 3,564 s each on 4 vCPUs (AMD EPYC, Intel Xeon).", "r²SCAN relaxation of the glass in our DFT code, 6 runs (124 atoms): 141 to 421 s each on 16 vCPUs (AMD EPYC, Intel Xeon).", "levels of the glass in our DFT code, once with HSE06 and twice with dielectric-dependent PBE0, 6 runs (124 atoms): 295 to 444 s each on 16 vCPUs (AMD EPYC).", "melt and quench of the insulator on the channel with PET-MAD, 10 runs (275 atoms): 703 to 1,201 s each on 16 vCPUs (AMD EPYC, Intel Xeon).", "r²SCAN relaxation of the stack in our DFT code, 10 runs (275 atoms): 259 to 824 s each on 16 vCPUs (AMD EPYC, Intel Xeon)."]}